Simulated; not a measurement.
{"formula": "Pd3Au2Sn2", "space_group": "C2/m", "property": "electric field gradients and quadrupole couplings", "method": {"name": "r²SCAN", "program": "our DFT code", "known_error": "These runs use's own PAW data, which differ from the ground state's."}, "notes": ["The gradients are for atoms at rest. Vzz is the tensor's principal value of largest size. A coupling is the size of eQVzz/h, for the isotope's tabulated quadrupole moment Q (Stone, IAEA, INDC(NDS)-0833, 2021). A site's number counts its element's sites in the structure's order.", "Spin–orbit coupling is left out, which can move the gradients at and beside Au and Sn. In our tests it moved some heavy elements' by next to nothing, and Bi's in Bi₂Se₃ by over half."], "caution": "Some of these results are doubtful; see the notes after them.", "values": {"sites": {"Pd1": {"Vzz_1e21_V_per_m2": -6.45, "asymmetry": 0.24, "isotope": "105Pd", "quadrupole_coupling_size_MHz": 103, "highest_NQR_line_MHz": 30.5}, "Pd2": {"Vzz_1e21_V_per_m2": 3.09, "asymmetry": 0.75, "isotope": "105Pd", "quadrupole_coupling_size_MHz": 49.3, "highest_NQR_line_MHz": 13.6}, "Au": {"Vzz_1e21_V_per_m2": -8.5, "asymmetry": 0.18, "Vzz_axis": "at 20° to its shortest bond (to Pd)", "isotope": "197Au", "quadrupole_coupling_size_MHz": 112, "highest_NQR_line_MHz": 56.5}, "Sn": {"Vzz_1e21_V_per_m2": 9.01, "asymmetry": 0.1}}}, "structure": {"cell": {"a": 8.898, "b": 4.14, "c": 6.762, "beta": 100.1}, "sites": [["Pd", "2a", 0, 0, 0], ["Pd", "4i", 0.279, 0, 0.8427], ["Au", "4i", 0.1378, 0, 0.4172], ["Sn", "4i", 0.4188, 0, 0.2395]], "relaxed_in": "r²SCAN", "starting_structure": "a calculated one from the Alexandria database"}, "ground_state": {"method": "r²SCAN", "program": "our DFT code", "energy_above_hull_meV_per_atom": 67, "magnetic_order": "none"}, "notes_on_the_results": {"notes": ["By Löwdin's projections in our DFT code, Au's d orbitals hold 9.70 electrons, and dxy + dx²−y² − (dxz + dyz)/2 − dz² is −0.02, with z along the axis of Vzz. These counts move charge from anions to cations, so they compare only between sites with like neighbours, and to about 0.03 electron. A positive imbalance makes Vzz more positive, but uneven p orbitals, which aren't counted, often outweigh it.", "The gradient at Pd1 and Pd2 is what is left of large parts that cancel. In our repeats of gradients over 0.3 × 10²¹ V/m² that passed our other checks, our DFT code's and VASP's sizes differed by over a quarter at 3 of 36 sites of Pd.", "The gradient at Au is less sure than the known error says. Those of linear gold(I) were 11 to 38% too small, and those of square-planar gold(III) up to 1.9 mm/s off, most of all where the measured one is near zero.", "At Pd1, Pd2 and Sn, a coarser mesh of k-points may change the gradient by up to a quarter, or by 0.04 × 10²¹ V/m² where it is small."]}, "run_times": {"this_property": ["Our DFT code, r²SCAN single point with electric field gradients (7 atoms, 3,240 k-points): 46 s on 16 vCPUs (Intel Xeon).", "Our DFT code, r²SCAN single point with electric field gradients on a coarser k-mesh as a check (7 atoms, 1,600 k-points): 2.0 min on 4 vCPUs (Intel Xeon).", "Our DFT code, r²SCAN single point (7 atoms, 768 k-points): 13 s on 16 vCPUs (AMD EPYC).", "Together these used 24 vCPU-minutes."]}}